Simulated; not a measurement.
{"material": "amorphous Hf₈₀Ti₁₃Ta₇ oxide", "family": "optical oxide films and glasses", "design": {"base": "Hf", "second": "Ti", "second_percent": 13, "third": "Ta", "third_percent": 7, "fourth": null, "fourth_percent": 0}, "nominal_atomic_percent": {"Hf": 26.36, "O": 67.05, "Ta": 2.31, "Ti": 4.28}, "method": "One cell of this glass, which learned potentials quenched from the melt and DFT then relaxed. One cell's values scatter about the glass's. Springs kept the hot anions from pairing. So fast a quench leaves more disorder than a real glass has, and the composition may really crystallise or unmix. VASP then calculated the cells in r²SCAN+rVV10 at one k-point, without spin. A cell counts as relaxed if no force is over 0.15 eV/Å. A learned potential proposes how the ions follow a strain or a field, and directions in which it slides are pinned. That can leave one cell's modulus a fifth too high. The moduli are Voigt's averages, an upper bound. Neighbours are counted within 1.32 times the cation's usual distance to its three nearest anions, and their means are over the cations. The mean bond length averages each kind of bond's median. The formation energy is from the elements' crystals and molecules, whose runs had their own cutoff and k-meshes, with no correction. The electrons' responses are plain r²SCAN's. The spectrum is of independent electrons on a finer mesh, with the empty bands raised by HSE06's shift. Tauc's line is fitted where α is 30,000 to 200,000 per cm, and no gap is given where it ends well below the cells' lowest transitions. The index is at 633 nm, from ε∞ in a finite field, with that spectrum's dispersion.", "check_against_measurements": {"summary": "Against measurements on dense films and bulk glasses of oxides and oxynitrides, this method's mean error, and its root-mean-square error in a change, were: density 1% low and 5% (45 cases); Young's modulus 18% low and 21% (29 cases); index 1% high and 3% (34 cases); dielectric constant κ 3% low and 37% (76 cases); Tauc gap 13% low and 23% (31 cases, and 1 with no value). Over amorphous materials of all sorts, they were 1% high and 2% for 50 bond lengths, and 1% high and 13% for 53 coordination numbers. No formation energy or thermal conductivity was compared.", "properties": {"density": {"bar": "met", "least_change_taken_as_resolved": "12%"}, "Young's modulus": {"bar": "missed, with an error in a change of 21% (23% among films), against a bar of 11% and 64% for predicting no change", "least_change_taken_as_resolved": "26%"}, "refractive index": {"bar": "missed, with an error in a change of 4.1% among films, against a bar of 3.5% and 19% for predicting no change", "least_change_taken_as_resolved": "7%"}, "dielectric constant κ": {"bar": "missed, with an error in a change of 37% (45% among films), against a bar of 15% and 90% for predicting no change", "least_change_taken_as_resolved": "57%"}, "Tauc gap": {"bar": "missed, with an error in a change of 23%, against a bar of 9% and 39% for predicting no change", "least_change_taken_as_resolved": "26%"}, "mean bond length": {"bar": "missed, with an error in a change of 2.7% among films, against a bar of 2% and 22% for predicting no change", "least_change_taken_as_resolved": "4%"}, "mean coordination number": {"bar": "missed, with an error in a change of 13% (15% among films), against a bar of 10% and 69% for predicting no change", "least_change_taken_as_resolved": "17%"}}}, "atoms_in_the_cell": {"Hf": 26, "O": 65, "Ta": 2, "Ti": 4}, "density_g_per_cm3": 8.921, "youngs_modulus_gpa": 144.339, "mean_coordination": 6.5, "mean_bond_length_angstrom": 2.092, "formation_energy_ev_per_atom": -3.643, "static_dielectric_constant": 19.668, "refractive_index": 2.149, "tauc_gap_ev": 4.18, "bulk_modulus_gpa": 138.737, "shear_modulus_gpa": 54.402, "electronic_dielectric_constant": 4.466, "hse06_gap_between_levels_at_gamma_ev": 4.429, "failures": [], "structure_from_the_learned_potential": {"cubic_cell_side_angstrom": 10.535, "positions_angstrom": {"Hf": [[8.156, 2.404, 1.161], [2.659, 6.761, 7.186], [0.865, 3.365, 2.979], [6.514, 1.323, 6.018], [4.276, 5.24, 9.588], [8.881, 5.587, 2.817], [3.558, 9.167, 1.741], [6.324, 2.645, 9.149], [6.226, 3.885, 3.897], [6.12, 0.052, 0.325], [9.54, 8.527, 1.408], [3.984, 5.736, 2.319], [3.868, 2.506, 1.077], [9.046, 0.3, 8.624], [1.127, 2.165, 6.28], [1.014, 6.541, 4.467], [3.736, 9.24, 5.046], [5.457, 8.856, 7.911], [0.695, 9.466, 6.778], [0.671, 0.81, 0.468], [8.524, 8.441, 5.51], [3.132, 0.716, 8.789], [9.768, 3.844, 8.859], [6.663, 7.442, 0.133], [1.186, 5.877, 0.866], [0.917, 0.164, 3.803]], "O": [[2.548, 9.611, 3.426], [9.76, 9.951, 10.359], [7.42, 9.148, 1.28], [0.023, 6.953, 2.567], [4.567, 3.707, 2.603], [5.192, 2.372, 4.861], [7.751, 2.876, 5.214], [6.105, 4.628, 8.706], [5.183, 10.193, 6.291], [4.345, 3.2, 9.714], [2.758, 6.726, 9.343], [3.609, 4.908, 7.584], [7.746, 1.055, 10.128], [2.794, 2.175, 7.459], [1.019, 7.791, 7.919], [2.141, 0.154, 5.712], [6.895, 9.217, 9.276], [5.34, 2.491, 7.3], [10.381, 0.849, 7.048], [0.229, 10.01, 2.099], [8.691, 8.737, 3.331], [10.317, 9.608, 4.951], [2.342, 1.738, 10.271], [7.246, 0.886, 2.359], [10.056, 2.017, 1.712], [5.14, 0.588, 9.119], [9.183, 9.203, 7.313], [5.093, 9.689, 3.409], [7.732, 3.885, 2.46], [3.513, 9.123, 8.393], [7.61, 1.483, 7.701], [10.393, 3.563, 6.88], [5.296, 5.976, 0.697], [0.293, 1.998, 4.407], [2.947, 4.684, 0.705], [5.096, 8.72, 0.572], [2.587, 3.189, 5.132], [7.58, 10.438, 4.97], [4.405, 7.63, 6.346], [8.052, 6.676, 9.364], [8.115, 3.584, 10.006], [8.405, 4.828, 7.378], [2.79, 7.25, 1.513], [5.467, 6.998, 8.849], [4.325, 0.542, 1.285], [8.195, 6.783, 1.402], [4.018, 7.295, 3.927], [6.982, 7.474, 6.753], [2.223, 9.727, 0.349], [7.793, 5.361, 4.634], [1.731, 5.571, 5.984], [6.004, 2.297, 0.66], [6.698, 8.045, 4.418], [5.814, 5.804, 3.252], [1.314, 10.194, 8.672], [1.995, 5.17, 3.056], [10.311, 4.558, 1.691], [1.986, 8.101, 5.579], [0.495, 4.975, 9.706], [0.446, 7.637, 0.098], [2.056, 1.903, 2.266], [9.824, 6.991, 5.358], [10.226, 4.633, 4.29], [10.209, 1.919, 9.451], [5.234, 4.875, 5.535]], "Ta": [[7.027, 9.748, 3.245], [4.028, 3.49, 6.297]], "Ti": [[8.897, 4.234, 5.68], [5.562, 6.738, 4.888], [7.125, 6.079, 8.038], [1.789, 8.388, 9.548]]}}, "structure_relaxed_by_dft": {"cubic_cell_side_angstrom": 10.508, "positions_angstrom": {"Hf": [[8.121, 2.43, 1.174], [2.673, 6.74, 7.167], [0.868, 3.368, 3.028], [6.503, 1.321, 5.993], [4.263, 5.221, 9.565], [8.861, 5.604, 2.833], [3.535, 9.166, 1.696], [6.317, 2.633, 9.121], [6.209, 3.877, 3.902], [6.105, 0.062, 0.309], [9.537, 8.496, 1.39], [4.0, 5.746, 2.339], [3.844, 2.533, 1.082], [8.99, 0.26, 8.603], [1.12, 2.121, 6.273], [1.045, 6.554, 4.449], [3.752, 9.19, 4.996], [5.438, 8.859, 7.9], [0.674, 9.433, 6.729], [0.631, 0.827, 0.471], [8.5, 8.42, 5.48], [3.112, 0.693, 8.843], [9.745, 3.823, 8.836], [6.651, 7.419, 0.131], [1.2, 5.846, 0.88], [0.939, 0.189, 3.771]], "O": [[2.536, 9.545, 3.398], [9.739, 9.9, 10.318], [7.407, 9.137, 1.273], [0.042, 6.949, 2.564], [4.572, 3.72, 2.613], [5.16, 2.351, 4.846], [7.721, 2.88, 5.198], [6.088, 4.624, 8.705], [5.181, 10.162, 6.249], [4.326, 3.169, 9.679], [2.747, 6.698, 9.325], [3.609, 4.888, 7.574], [7.727, 1.061, 10.119], [2.802, 2.123, 7.452], [1.016, 7.757, 7.88], [2.106, 0.166, 5.653], [6.917, 9.205, 9.24], [5.348, 2.502, 7.27], [10.329, 0.83, 7.038], [0.215, 9.975, 2.087], [8.634, 8.626, 3.321], [10.278, 9.596, 4.898], [2.286, 1.781, 10.271], [7.217, 0.912, 2.36], [10.017, 2.018, 1.728], [5.143, 0.557, 9.05], [9.151, 9.155, 7.281], [5.073, 9.662, 3.329], [7.708, 3.906, 2.478], [3.502, 9.084, 8.39], [7.584, 1.472, 7.69], [10.374, 3.546, 6.87], [5.289, 5.97, 0.706], [0.255, 1.996, 4.419], [2.966, 4.666, 0.716], [5.085, 8.706, 0.541], [2.55, 3.171, 5.109], [7.585, 10.426, 4.939], [4.412, 7.612, 6.346], [8.048, 6.678, 9.323], [8.093, 3.582, 9.98], [8.375, 4.786, 7.381], [2.8, 7.242, 1.5], [5.462, 6.99, 8.831], [4.277, 0.556, 1.208], [8.182, 6.761, 1.378], [4.007, 7.252, 3.944], [6.96, 7.44, 6.721], [2.2, 9.732, 0.3], [7.769, 5.385, 4.675], [1.756, 5.554, 5.949], [5.98, 2.298, 0.658], [6.619, 8.093, 4.437], [5.839, 5.816, 3.262], [1.316, 10.164, 8.606], [2.005, 5.168, 3.041], [10.284, 4.554, 1.722], [2.003, 8.092, 5.57], [0.518, 4.918, 9.706], [0.451, 7.6, 0.107], [2.038, 1.875, 2.319], [9.832, 6.995, 5.351], [10.195, 4.649, 4.295], [10.156, 1.897, 9.424], [5.207, 4.848, 5.528]], "Ta": [[7.015, 9.725, 3.215], [4.0, 3.456, 6.287]], "Ti": [[8.889, 4.222, 5.683], [5.602, 6.704, 4.922], [7.11, 6.062, 8.017], [1.764, 8.354, 9.501]]}}, "run_times": ["melt and quench on the learned potential PET-MAD-S 1.6 (with VASP's single points, to correct its pressure), 6 runs (97 to 101 atoms): 3,005 to 5,341 s each on 4 vCPUs (Intel Xeon).", "r²SCAN+rVV10 relaxation in VASP, 6 runs (97 to 101 atoms): 951 to 4,821 s each on 16 vCPUs (AMD EPYC, Intel Xeon).", "r²SCAN response to a field in VASP, 4 runs (97 to 100 atoms): 890 to 2,576 s each on 16 vCPUs (AMD EPYC, Intel Xeon).", "r²SCAN+rVV10 force constants in VASP, 4 runs (97 to 100 atoms): 530 to 1,018 s each on 16 vCPUs (AMD EPYC, Intel Xeon).", "r²SCAN+rVV10 elastic constants in VASP, 6 runs (97 to 101 atoms): 1,431 to 1,927 s each on 16 vCPUs (AMD EPYC, Intel Xeon).", "HSE06 levels in VASP, 4 runs (97 to 100 atoms): 167 to 371 s each on 16 vCPUs (AMD EPYC, Intel Xeon).", "r²SCAN optical spectrum in VASP, 4 runs (97 to 100 atoms): 557 to 1,183 s each on 16 vCPUs (AMD EPYC)."]}